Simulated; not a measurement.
{"formula": "VPO4", "space_group": "Pnma", "property": "electric field gradients and quadrupole couplings", "method": {"name": "r²SCAN+U (U = 1 eV on V)", "program": "dft", "known_error": "In our tests on 74 crystals, none a known magnet or with a U, 83 quadrupole couplings lay typically 10% from the measured ones, but small ones can be far off, and in four salts with nearly degenerate d orbitals Fe's Mössbauer splittings were mostly 1.6 to 3 times too large."}, "notes": ["The gradients are for atoms at rest. Vzz is the tensor's principal value of largest size. A coupling is the size of eQVzz/h, for the isotope's tabulated quadrupole moment Q (Stone, IAEA, INDC(NDS)-0833, 2021). A site's number counts its element's sites in the structure's order.", "The gradients are those of the magnetic state, whose order, uneven filling of the orbitals or slight distortion can give a site a gradient or an asymmetry that the structure's symmetry forbids. Where it makes a site's atoms differ, the largest is given. An NQR line leaves out the hyperfine field of that order, which would split it.", "The remaining notes are on the crystal's structure and ground state.", "In our tests on oxides, the gap in r²SCAN with a U missed measured ones by 0.5 eV on average, and was about as often too wide as too narrow.", "r²SCAN+U can choose the wrong magnetic order, or give one to a crystal that really has none."], "caution": "The crystal's structure or ground state is in some doubt; see the notes after the results.", "values": {"sites": {"V": {"Vzz_1e21_V_per_m2": 9.51, "asymmetry": 0.35, "Vzz_axis": "at 88° to its shortest bond (to O)", "isotope": "51V", "quadrupole_coupling_size_MHz": 12.0, "highest_NQR_line_MHz": 2.53}, "P": {"Vzz_1e21_V_per_m2": 0.98, "asymmetry": 0.43}, "O1": {"Vzz_1e21_V_per_m2": 9.71, "asymmetry": 0.7, "isotope": "17O", "quadrupole_coupling_size_MHz": 6.01, "highest_NQR_line_MHz": 1.67}, "O2": {"Vzz_1e21_V_per_m2": 9.48, "asymmetry": 0.74, "isotope": "17O", "quadrupole_coupling_size_MHz": 5.87, "highest_NQR_line_MHz": 1.62}, "O3": {"Vzz_1e21_V_per_m2": 8.58, "asymmetry": 0.13, "isotope": "17O", "quadrupole_coupling_size_MHz": 5.31, "highest_NQR_line_MHz": 1.59}}}, "structure": {"cell": {"a": 8.679, "b": 6.456, "c": 4.712}, "sites": [["V", "4a", 0, 0, 0], ["P", "4c", 0.1767, 0.25, 0.4763], ["O", "4c", 0.1178, 0.25, 0.7879], ["O", "4c", 0.356, 0.25, 0.445], ["O", "8d", 0.1211, 0.0528, 0.3323]], "relaxed_in": "r²SCAN+U (U = 1 eV on V)", "starting_structure": "a calculated one from the Alexandria database"}, "ground_state": {"method": "r²SCAN+U", "program": "dft", "energy_above_hull_meV_per_atom": 7, "magnetic_order": "antiferromagnetic"}, "notes_on_the_results": {"notes": ["By Löwdin's projections, V's d orbitals hold 3.16 electrons, and dxy + dx²−y² − (dxz + dyz)/2 − dz² is +0.23, with z along the axis of Vzz. These counts move charge from anions to cations, so they compare only between sites with like neighbours, and to about 0.03 electron. A positive imbalance makes Vzz more positive, but uneven p orbitals, which aren't counted, often outweigh it.", "The remaining notes are on the crystal's structure and ground state.", "The crystal lies 7 meV per atom above another structure of this formula, a measured one (COD 8103857) in space group Cmcm.", "The electrons with a U may settle in several states, and this is the lowest that a search found in this cell."]}, "run_times": {"this_property": ["r²SCAN+U single point with electric field gradients (24 atoms, 144 k-points, spin-polarised): 30 s on 16 vCPUs (AMD EPYC).", "r²SCAN+U single point (24 atoms, 144 k-points, spin-polarised): 33 s on 16 vCPUs (AMD EPYC).", "Together these used 17 vCPU-minutes."]}}